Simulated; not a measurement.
{"formula": "C4H4CdN4O6", "space_group": "P2_1/c", "property": "band gap under pressure", "method": {"name": "r²SCAN+rVV10, from cells of slightly less and more volume with the shape and atoms relaxed, at 0 K", "program": "dft", "known_error": "In our tests of r²SCAN on nine mostly stiff crystals without moments, the gap's dE/d ln V was on average 1.0 eV from the measured one and its dE/dP 7 meV per GPa, though a soft crystal's error per GPa can be many times that."}, "notes": ["Its molecules, chains or layers are only weakly bound to one another, so the modulus, and any slope per GPa, is rough.", "The remaining notes are on the crystal's structure and ground state.", "The gap in r²SCAN+rVV10 is typically 20 to 30% too narrow, by our tests."], "caution": "Some of these results are doubtful; see the notes after them.", "structure": {"cell": {"a": 7.049, "b": 9.264, "c": 14.266, "beta": 118.25}, "sites": [["Cd", "4e", 0.1423, 0.0656, 0.2844], ["C", "4e", 0.1212, 0.0534, 0.5976], ["C", "4e", 0.1335, 0.0357, 0.9619], ["C", "4e", 0.1739, 0.0756, 0.5165], ["C", "4e", 0.1836, 0.0659, 0.0663], ["O", "4e", 0.023, 0.7025, 0.7494], ["O", "4e", 0.2657, 0.6287, 0.3101], ["O", "4e", 0.2695, 0.7446, 0.5905], ["O", "4e", 0.3615, 0.6458, 0.8255], ["O", "4e", 0.4218, 0.1937, 0.278], ["O", "4e", 0.4778, 0.1683, 0.4398], ["N", "4e", 0.0495, 0.0303, 0.1043], ["N", "4e", 0.0531, 0.0222, 0.4191], ["N", "4e", 0.2211, 0.7412, 0.7959], ["N", "4e", 0.4521, 0.7075, 0.1228], ["H", "4e", 0.2217, 0.0972, 0.6762], ["H", "4e", 0.2431, 0.0652, 0.9316], ["H", "4e", 0.3165, 0.1354, 0.5311], ["H", "4e", 0.3346, 0.1172, 0.12]], "relaxed_in": "r²SCAN+rVV10", "starting_structure": "a measured one from the Crystallography Open Database"}, "values": {"gap_slope_with_pressure_meV_per_GPa": null, "gap_slope_with_log_volume_eV": null, "least_direct_gap_slope_with_log_volume_eV": -0.34, "hydrostatic_bulk_modulus_GPa": 23.3}, "ground_state": {"method": "r²SCAN+rVV10", "program": "dft", "energy_above_hull_meV_per_atom": 601, "band_gap_eV": 2.87, "magnetic_order": "none"}, "notes_on_the_results": {"notes": ["With 2% less and more volume (steps of 0.02 in ln V), and the shape and atoms relaxed, the pressure changes by +0.50 and −0.43 GPa, which is a bulk modulus of 23.3 GPa. Each 1% of volume changes a by 0.31%, b by 0.52% and c by 0.13%, and the angles too.", "The r²SCAN+rVV10 gap changes by +1 meV when squeezed and by −9 meV when stretched. Those make no single slope, as the top of the valence bands moves to another k-point when squeezed. The squeezed side alone gives a dE/d ln V of −0.06 eV and the stretched side −0.46, and neither counts as a result.", "The least direct gap changes by +4 meV when squeezed and by −9 meV when stretched, so its dE/d ln V is −0.34 eV and its dE/dP is 14.5 meV per GPa. The two sides differ, so that slope is rough.", "A slope of under 1 eV in the volume is within the method's error, so even its sign is unsure."]}, "run_times": {"this_property": ["r²SCAN+rVV10 relaxation in a fixed cell, 9 runs (76 atoms, 48 k-points): from 50 s (1 step) to 3.2 min (9 steps) on 16 vCPUs (Intel Xeon), summing to 17 min.", "r²SCAN+rVV10 single point with band energies, 3 runs (76 atoms, 12 k-points): from 26 s to 38 s (both of those: bands at 21 k-points) on 16 vCPUs (Intel Xeon), summing to 94 s.", "Together these used 4.8 vCPU-hours."]}}